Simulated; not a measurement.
{"step": "CH2CNHCH* → CH2CNHC* + H*", "face": "Ru(0001)", "about": "Part of a network of reactions for the thermal atomic layer deposition of Ru on itself. The slab was cut from the crystal at rev-vdW-DF2's lattice (a = 2.711, c = 4.276 Å), and is 6.4 Å thick, with its lowest 50% of atoms held. In rev-vdW-DF2's tests of this slab with Cl, CO and an adatom, a finer k-mesh than the energies' moved an energy of adsorption by up to 0.01 eV (0.5%), a wider cell (where the site was the same) by 0.01 eV (0.6%), and more held layers by 0.07 eV (3.3%), where the percentages are of those energies' mean size.", "method": "Plane-wave PAW DFT in our DFT code. rev-vdW-DF2 made the structures and vibrations, from starts that learned potentials proposed, and r²SCAN+rVV10, optB88-vdW and RPBE are single points on those structures. optB88-vdW is close kin to rev-vdW-DF2, so their agreement shows little, and RPBE has no dispersion, so it binds large fragments too weakly. A star marks what is adsorbed. Each fragment is alone in its cell on a clean face, where a film that grows is crowded and rough. Energies are electronic, with no zero-point energy unless they say so. The slab is Ru64, with its lowest 32 atoms held, in a cell of 1.02 nm² by 22.5 Å, with a dipole correction. Its k-mesh is 2×2 shifted for structures and 3×3 shifted for energies, which are extrapolated from a Gaussian smearing of 0.2 eV. Each energy had a search for lower electronic states. rev-vdW-DF2's also tested for a magnet, and the other methods have spin only where it found one. Wavenumbers are with the slab held still, so by the reduced mass the stretch of a bond to one of its atoms is too low, by up to about half where that atom is much the lighter. Reactants and products are each at their lowest found, and apart, from runs that aren't among those timed here. Atoms count as bonded within 1.22 times the sum of their covalent radii plus 0.1 Å, and hollows of different stacking aren't told apart.", "search": "The learned potential PET-MAD began 18 scans and 40 guesses with the bonds half made, and refined the lowest, which it also tried at 24 other places. Another learned potential climbed from 32 copies of the lowest tops. DFT tried 1 of the lowest paths, and a lower one may exist. Moves between sites and conformers are taken to be faster than the step. One calculator jumped between all these structures, which is the likely cause of any warning on its trajectory's energy.", "known_errors": ["Against 15 barriers of small molecules on Ru, Rh, Ir and NiAl, derived from measurements (three are those of functionals that match molecular beams, one of them RPBE), the mean absolute error was 0.41 eV (46% of the mean size) in rev-vdW-DF2, 0.50 (55%) in r²SCAN+rVV10, 0.35 (39%) in optB88-vdW and 0.16 (18%) in RPBE. On average rev-vdW-DF2 put the 7 from the gas 0.56 eV (77%) too low, the 5 splittings on the surface 0.29 eV (31%) too low and the 3 recombinations 0.28 eV (22%) too high. In rev-vdW-DF2, 29 differences between them of over 0.2 eV (0.87 on average) were 58% off, and 86% had the right sign. So rev-vdW-DF2 missed our pass mark (0.2 eV and 25%, with differences under 50% off and 85% right in sign). RPBE met it. Trends between faces are barely tested. No measured case had a halogen, a precursor or a large ligand, or was on Mo or a silicide.", "A random 162 steps were searched again on PET-MAD alone, about three times as hard and from another seed. In rev-vdW-DF2 its top was over 0.1 eV lower (about 14% of a typical barrier) in 24, and that much higher in 11. Only 10 of the lower ones were converged saddles that lead to the products, and those were at most 0.5 eV lower.", "As a test of the program alone, VASP made r²SCAN+rVV10 single points on the same structures for 1099 steps of smaller fragments without spin. Its barriers differed from our DFT code's by a mean 0.004 eV (0.6% of their mean size), and by at most 0.03."], "outcome": "The top is a saddle that was converged on DFT's forces, with a negative curvature along its mode. DFT relaxations from its two sides gave the structures before and after it. Those could stop at 0.05 eV/Å, so either may be a shelf and no true minimum.", "top_above_the_reactants_eV": {"rev-vdW-DF2": 0.46, "r²SCAN+rVV10": 0.43, "optB88-vdW": 0.55, "RPBE": 0.53, "range": "0.12 eV, 24% of their mean size (0.12 eV without RPBE)"}, "reaction_energy_eV": {"rev-vdW-DF2": -0.26, "r²SCAN+rVV10": -0.33, "optB88-vdW": -0.18, "RPBE": -0.18, "range": "0.15 eV, 63% of their mean size (0.15 eV without RPBE)", "signs": "agree"}, "rates": {"about": "By transition-state theory, at kT/h over the highest in free energy of the top and the two sides, with no tunnelling, diffusion or count of equivalent paths. Where two fragments meet, a constant is per site, and is to be multiplied by both coverages. The adsorbate's atoms vibrate harmonically on a rigid slab, with imaginary modes and those under 50 cm⁻¹ raised to that, which understates the entropy of what is loosely bound.", "°C": [200, 300, 400], "forward": {"rev-vdW-DF2_zero_point_change_to_the_top_eV": -0.14, "rev-vdW-DF2_prefactor_over_the_top_at_300_°C_per_s": "6.0e+12", "log10_rate_constant_per_s": {"rev-vdW-DF2": [9.3, 10.0, 10.4], "r²SCAN+rVV10": [9.7, 10.3, 10.7], "optB88-vdW": [8.4, 9.2, 9.8], "RPBE": [8.5, 9.3, 9.9], "range": [1.3, 1.1, 0.9], "range_without_RPBE": [1.3, 1.1, 0.9]}}, "backward": {"rev-vdW-DF2_zero_point_change_to_the_top_eV": -0.01, "rev-vdW-DF2_prefactor_over_the_top_at_300_°C_per_s": "1.1e+13", "log10_rate_constant_per_s": {"rev-vdW-DF2": [5.4, 6.8, 7.7], "r²SCAN+rVV10": [5.0, 6.5, 7.5], "optB88-vdW": [5.4, 6.8, 7.7], "RPBE": [5.5, 6.8, 7.8], "range": [0.5, 0.3, 0.3], "range_without_RPBE": [0.4, 0.3, 0.2]}}}, "in_rev-vdW-DF2": {"apart": {"CH2CNHCH*": "C to 2 Ru; N to 1 Ru; C to 3 Ru; C to 1 Ru", "CH2CNHC*": "C to 3 Ru (×2); N to 1 Ru; C to 1 Ru", "H*": "H to 3 Ru"}, "along_the_path": {"before": {"eV_against_the_top_on_the_structures_mesh": -0.08, "parting_C1–H2_Å": 1.17, "bonded": "C to 3 Ru (×2); H to 1 Ru; N to 1 Ru; C to 1 Ru"}, "top": {"eV_against_the_top_on_the_structures_mesh": 0.0, "parting_C1–H2_Å": 1.46, "bonded": "C to 3 Ru (×2); H to 1 Ru; N to 1 Ru; C to 1 Ru"}, "after": {"eV_against_the_top_on_the_structures_mesh": -0.67, "parting_C1–H2_Å": 3.07, "bonded": "C to 3 Ru (×2); H to 3 Ru; N to 1 Ru; C to 1 Ru"}}, "at_the_top": {"bonds_to_the_slab_Å": {"C1–Ru(s)": [2.01, 2.06, 2.12], "H2–Ru(s)": [1.69], "N3–Ru(s)": [2.15], "C5–Ru(s)": [2.08, 2.34, 2.5], "C6–Ru(s)": [2.22]}, "own_bonds_Å": {"C1–N3": 1.43, "N3–H4": 1.03, "N3–C5": 1.44, "C5–C6": 1.44, "C6–H7": 1.1, "C6–H8": 1.09}, "bader_charge_e": -0.78, "bader_charges_e": {"C1": -0.1, "H2": -0.02, "N3": -1.04, "H4": 0.41, "C5": 0.07, "C6": -0.15, "H7": 0.01, "H8": 0.05}, "work_function_eV": {"clean": 5.3, "with_it": 4.6}, "d_band_centre_of_the_bonded_atoms_when_clean_eV": -1.46, "largest_move_of_a_slab_atom_Å": 0.14, "wavenumbers_cm-1": "731i 176 216 297 339 429 433 472 538 586 636 683 720 859 883 1003 1079 1171 1325 1407 1786 2952 3057 3340", "structure_Å": "C1 0.00 0.00 1.32; H2 -0.17 1.40 1.72; N3 1.18 -0.38 2.04; H4 1.14 -1.14 2.73; C5 2.45 0.19 1.68; C6 3.62 -0.45 2.21; H7 3.49 -1.34 2.84; H8 4.43 0.20 2.53; Ru(s) -1.43 -0.91 0.14; Ru(s) 1.33 -0.96 -0.03; Ru(s) -0.06 1.55 0.03; Ru(s) 4.02 -0.89 0.07; Ru(s) 2.65 1.49 0.08"}}, "run_times": ["a search for a fragment's poses with the learned potential PET-MAD (72 atoms): 185 s on 16 vCPUs (AMD EPYC).", "a search for a step's saddles with the learned potential PET-MAD (72 atoms): 823 s on 16 vCPUs (AMD EPYC).", "rev-vdW-DF2 search for a saddle and its ends in our DFT code, with the learned potential PET-MAD choosing the steps (72 atoms): 334 s on 16 vCPUs (AMD EPYC).", "rev-vdW-DF2 relaxation of a slab in our DFT code (64 atoms): 29 s on 16 vCPUs (AMD EPYC).", "rev-vdW-DF2 single point on a slab in our DFT code, with a search for lower electronic states, 3 runs (64 to 72 atoms): 16 to 310 s each on 16 vCPUs (AMD EPYC).", "r²SCAN+rVV10 single point on a slab in our DFT code, with a search for lower electronic states, 2 runs (64 to 72 atoms): 129 to 130 s each on 16 vCPUs (AMD EPYC).", "optB88-vdW single point on a slab in our DFT code, with a search for lower electronic states, 2 runs (64 to 72 atoms): 32 to 42 s each on 16 vCPUs (AMD EPYC).", "RPBE single point on a slab in our DFT code, with a search for lower electronic states, 2 runs (64 to 72 atoms): 24 to 57 s each on 16 vCPUs (AMD EPYC).", "searches for saddles and their ends with a learned potential, and not DFT (72 atoms): 15 s on one shared H100.", "rev-vdW-DF2 force constants of an adsorbate by finite differences in our DFT code, 2 runs (72 atoms): 301 to 392 s each on 16 vCPUs (AMD EPYC)."]}